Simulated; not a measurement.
{"formula": "CuMnGeS4", "space_group": "Imma", "property": "orbital make-up of the electronic states", "method": {"name": "r²SCAN, with Löwdin's projections of the states", "program": "our DFT code", "known_error": "In our tests on 61 crystals, our DFT code and VASP agreed within 0.05 eV on a centre and 1 point on a share nine times in ten, but another choice of orbitals often changes a share by 10 to 60% of itself, and typically moves a centre by 0.1 eV, or by 0.3 for an early metal's d and 0.7 for a metal's p."}, "notes": ["Our DFT code projects the states on free atoms' orbitals, made orthogonal by Löwdin's method, and our own script averages over energy, so counts and shares are approximate.", "A shell's centre is the mean energy of the middle 80% of its filled states, over all its element's atoms, and its marks are the means around their 10% and 90% points. Its count includes its share of the bonds, so a formally empty shell has one too.", "Energies are from the Fermi level, and states are counted down to −12 eV, or −17 for Ge 4s, Ge 4p and S 3p. A shell may have gaps between its marks, so its centre is a mean and needn't be a level. Weight in a distant band can pull a mark far out, and the centre too.", "Densities of states are of both spins, and are converged to about 5%, except beside narrow peaks and in dips. Those at the Fermi level are averaged over about 0.1 eV, so beside a steep edge they take in its tail.", "The rest of the states lies in shells that aren't named, such as most elements' outer s, or in no orbital, as between the atoms. Most metals' empty p shells aren't projected on, so their neighbours' counts and shares take in part of that weight.", "The remaining notes are on the crystal's structure and ground state.", "Without a U, r²SCAN can turn an insulating sulfide or selenide with moments into a metal, as r²SCAN did GaV₄S₈ in our tests, though most such metals had no gap in HSE06 either.", "r²SCAN can give a metal moments that are too large, or that the real one lacks, and can choose the wrong order."], "values": {"filled_shells": {"Cu 3d": {"electrons_per_atom": 9.6, "centre_eV": -2.58, "lower_mark_eV": -4.4, "upper_mark_eV": -1.3}, "Mn 3d": {"electrons_per_atom": 5.3, "centre_eV": -3.71, "lower_mark_eV": -5.3, "upper_mark_eV": -1.6}, "Ge 4s": {"electrons_per_atom": 1.4, "centre_eV": -9.63, "lower_mark_eV": -15.5, "upper_mark_eV": -3.1}, "Ge 4p": {"electrons_per_atom": 2.1, "centre_eV": null, "lower_mark_eV": null, "upper_mark_eV": -2.8}, "S 3p": {"electrons_per_atom": 4.7, "centre_eV": -4.0, "lower_mark_eV": -6.7, "upper_mark_eV": -1.4}}, "states_at_the_fermi_level_per_eV_per_atom": 0.34, "mean_states_per_eV_per_atom_in_ranges_from_the_fermi_level": {"−1.5 to 0 eV": 0.42, "−0.3 to 0 eV": 0.28, "0 to 0.3 eV": 0.39, "0 to 1.5 eV": 0.4}, "shares_at_the_fermi_level_percent": {"S 3p": 48, "Mn 3d": 30, "Ge 4s": 9, "Cu 3d": 7, "Ge 4p": 1, "the rest": 6}, "states_at_the_fermi_level_per_eV_per_atom_of_its_element": {"Cu 3d": 0.15, "Mn 3d": 0.69, "Ge 4s": 0.2, "Ge 4p": 0.027, "S 3p": 0.28}}, "structure": {"cell": {"a": 7.064, "b": 7.102, "c": 9.876}, "sites": [["Cu", "4e", 0, 0.25, 0.6307], ["Mn", "4c", 0.25, 0.25, 0.25], ["Ge", "4a", 0, 0, 0], ["S", "8h", 0, 0.0142, 0.2433], ["S", "8i", 0.2409, 0.25, 0.0081]], "relaxed_in": "r²SCAN", "starting_structure": "a calculated one from the Alexandria database"}, "ground_state": {"method": "r²SCAN", "program": "our DFT code", "energy_above_hull_meV_per_atom": 52, "magnetic_order": "ferromagnetic"}, "notes_on_the_results": {"notes": ["Part of Ge 4p lies far down, among the s bands, which pull its lower mark down to −14.3 eV, and can pull its centre too, which comes out at −7.35 eV, so neither is given as a value.", "Within 1.5 eV of the Fermi level the density of states, per eV and atom and averaged over about 0.1 eV, is highest (0.88) at −1.45 eV. Within 1.5 eV of the Fermi level it is lowest (0.15) at −0.60 eV."]}, "run_times": {"this_property": ["Our DFT code, r²SCAN single point with density of states (14 atoms, 7×7×7 k-mesh, 13×13×13 k-mesh for the density of states, spin-polarised): 99 s on 16 vCPUs (AMD EPYC)."]}}